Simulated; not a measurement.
{"formula": "CeCo3B2", "space_group": "P6/mmm", "property": "magnetic ground state among collinear orders", "method": {"name": "r²SCAN", "program": "dft", "known_error": "On compounds of Ce, Yb and the actinides in our tests, it told rightly whether a magnet has a net moment or is an antiferromagnet in 29 of 41, and gave moments to 30 of 43 that have no magnetic order."}, "notes": ["The moments are spins alone, and a site's is that within a sphere whose radius is about 0.4 of its atom's shortest bond.", "The polarisation is averaged over about 0.1 eV.", "Moments that are too large can reverse the polarisation's sign, as they do in iron.", "r²SCAN leaves the 4f electron of trivalent Ce at the Fermi level, which can make an insulator a metal. A partly filled 4f shell has several states in r²SCAN, and a calculation can end in one that is up to 0.1 eV per atom above the lowest.", "In our tests r²SCAN made most magnetic metals' net moments too large, a few by over half. A weak moment can be several times too large, and even a large one may not be real.", "The moment on Ce is the spin alone, without the orbital moment, which opposes the spin and is usually larger."], "caution": "Some of these results are doubtful; see the notes after them.", "structure": {"cell": {"a": 5.124, "c": 2.897}, "sites": [["Ce", "1a", 0, 0, 0], ["Co", "3g", 0.5, 0, 0.5], ["B", "2c", "1/3", "2/3", 0]], "relaxed_in": "r²SCAN", "starting_structure": "a measured one from the Crystallography Open Database"}, "values": {"magnetic_order": "ferrimagnetic", "kind_of_order_is_decided_in_this_method": true, "net_moment_μB_per_formula_unit": 0.01, "magnetisation_T": 0.001, "site_moments_μB": {"Ce": 0.54, "Co": [0.7, -0.73]}, "spin_polarisation_at_fermi_level_percent": 40, "list_of_orders": [{"order": "the ground state's order (spins opposed in 2/3 of the Co–Co pairs at 2.56 Å and 2/3 of the Ce–Co pairs at 2.94 Å)", "energy_meV_per_magnetic_atom": -10.6}, {"order": "Ce opposed to Co (spins opposed in none of the Co–Co pairs at 2.56 Å and all of the Ce–Co pairs at 2.94 Å)", "energy_meV_per_magnetic_atom": 0}]}, "ground_state": {"method": "r²SCAN", "program": "dft", "energy_above_hull_meV_per_atom": 0}, "notes_on_the_results": {"notes": ["By their coarse meshes of k-points, the list's energies can be several meV off.", "Co spins are opposed in 2/3 of the Co–Co pairs at 2.56 Å and in none at 2.90 Å.", "This is the lowest state found from 14 collinear starts. The list's distances and energies, per Ce or Co atom, are from rougher runs with fewer k-points, on one structure close to the final one. With the two compared states relaxed and with the full k-points, this state lies 24 meV per Ce or Co atom below the state without moments.", "In its magnetic order, a distortion strains the crystal by up to 0.3%, which is averaged out in the structure that is given."]}}